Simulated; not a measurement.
{"material": "amorphous Ta₀.₇Dy₀.₃O₂.₂ on 4H-SiC", "family": "amorphous insulators on GaN and silicon carbide", "design": {"channel": "4H-SiC", "host": "Ta", "guest": "Dy", "share": 0.3, "nitrogen": 0}, "what": "one cell of amorphous Ta₀.₇Dy₀.₃O₂.₂", "formula": "Dy9Ta21O66", "method": "Quenched from the melt with the learned potential PET-MAD, which also gave the vibrations, and relaxed with its cell in r²SCAN (our DFT code). The gap with vibrations is from one snapshot, so its difference from the gap at rest is noisy. A gap is at Γ. It passes over one filled level for every 20 anions, and up to as many empty ones that are spread over fewer than ten atoms. The optical permittivity is from r²SCAN in VASP.", "check_against_measurements": {"summary": "Barriers for holes were compared with 18 photoemission values from three groups, mostly of simple oxides on GaN. A change of insulator within one group's values was 0.63 eV off, against 1.03 eV for predicting no change, but among the metal oxides alone it was hardly better than predicting no change. Barriers for electrons failed the same check (1.6 eV off, no better than no change), and oxynitrides, the interface's own dipole and the other properties are unchecked.", "properties": {"barrier for holes": {"bar": "missed, with an error in a change of 0.63 eV, where 0.5 was allowed and predicting no change gives 1.03", "least_change_taken_as_resolved": "0.65 eV"}}, "failed": {"barrier for electrons": "an error in a change of 1.63 eV, against a bar of 0.50 and 1.60 for predicting no change"}}, "known_limit": "Against 12 measured cases on GaN and SiC, ten of this method's conduction edges were within about 0.8 eV, as often high as low. MgO's was about 3 eV too low, and that of an oxide of Al and Ti 1.5 eV too high. So a change in the barrier for electrons between insulators was no better than predicting none. Where our DFT code holds a lanthanide's 4f shell in the core, it uses pslibrary's PAW files with an added f projector. That projector was set by agreement with VASP, so a repeat in VASP isn't wholly independent.", "caveats": ["The learned potential treated Dy as Y. DFT has Dy with its 4f shell in the core, so the edges leave out any 4f levels.", "By our own rule, a cell is partly crystallised if its cations' strongest Bragg peak is over half a perfect crystal's. Glassy ones have 0.15 to 0.4 of it, and some lie between.", "The hybrid's gaps of these glasses can miss those of real films by about 2 eV either way. Silica's is 9.9 eV against a measured 8.9 (Afanas'ev and Stesmans, 2000), and MgO's barriers on GaN are 2.3 eV for holes and 0.1 for electrons, against a measured 1.2 and 2.8 (Supardan and colleagues, 2019)."], "quench_ps": 14.1, "partly_crystallised": false, "density_g_cm3": 7.59, "optical_permittivity_zz": 3.948, "gap_ev": {"r2scan": 4.392, "hse06": 5.484, "dielectric_dependent_pbe0": 6.285, "dielectric_dependent_pbe0_with_vibrations": 6.129}, "cations": {"Dy": {"anions_around": 6.667, "median_bond_angstrom": 2.316}, "Ta": {"anions_around": 5.762, "median_bond_angstrom": 1.978}}, "largest_force_left_ev_angstrom": 0.029, "structure_from_learned_potential": {"lattice_angstrom": [[11.139, 0.0, 0.0], [0.0, 11.139, 0.0], [0.0, 0.0, 11.139]], "sites_fractional": [["O", 0.1178, 0.2391, 0.1144], ["Dy", 0.1603, 0.6017, 0.0285], ["O", 0.2636, 0.602, 0.4257], ["O", 0.2908, 0.2079, 0.3493], ["Ta", 0.5055, 0.957, 0.7661], ["O", 0.1161, 0.0108, 0.4566], ["O", 0.9619, 0.8676, 0.3049], ["Ta", 0.9208, 0.47, 0.693], ["O", 0.5762, 0.1167, 0.0824], ["O", 0.8859, 0.0832, 0.2146], ["O", 0.2631, 0.6103, 0.8699], ["O", 0.7974, 0.6956, 0.2696], ["O", 0.5922, 0.4046, 0.692], ["O", 0.1401, 0.0084, 0.1864], ["Dy", 0.3558, 0.728, 0.5593], ["Ta", 0.1625, 0.1034, 0.0105], ["O", 0.2784, 0.444, 0.0789], ["O", 0.3552, 0.5361, 0.6391], ["Ta", 0.2408, 0.8512, 0.1456], ["O", 0.0281, 0.445, 0.851], ["O", 0.7505, 0.2609, 0.1924], ["O", 0.4408, 0.8042, 0.7401], ["Ta", 0.7647, 0.1464, 0.3415], ["Ta", 0.3145, 0.1751, 0.7152], ["Ta", 0.1244, 0.5188, 0.418], ["O", 0.2137, 0.8301, 0.3204], ["O", 0.7948, 0.0636, 0.4957], ["O", 0.8886, 0.0352, 0.7063], ["O", 0.7804, 0.0724, 0.97], ["O", 0.2009, 0.1582, 0.8604], ["O", 0.0113, 0.0253, 0.9972], ["O", 0.8041, 0.4806, 0.8115], ["Ta", 0.5049, 0.4932, 0.5791], ["Dy", 0.9826, 0.1509, 0.5632], ["O", 0.6172, 0.7108, 0.0541], ["Ta", 0.7121, 0.2127, 0.006], ["O", 0.472, 0.0816, 0.4217], ["O", 0.5755, 0.3517, 0.0256], ["Ta", 0.0709, 0.8478, 0.4331], ["O", 0.4362, 0.3245, 0.237], ["O", 0.9081, 0.232, 0.3865], ["O", 0.6254, 0.244, 0.3797], ["O", 0.3903, 0.9572, 0.1861], ["O", 0.106, 0.4513, 0.5682], ["Ta", 0.7743, 0.9332, 0.6282], ["O", 0.7654, 0.5119, 0.1021], ["O", 0.5944, 0.9956, 0.6047], ["O", 0.0253, 0.6652, 0.4208], ["Ta", 0.7708, 0.6897, 0.0992], ["Ta", 0.273, 0.3182, 0.1811], ["Ta", 0.4413, 0.0373, 0.0375], ["O", 0.8441, 0.7951, 0.725], ["O", 0.8479, 0.5637, 0.5668], ["O", 0.9423, 0.8671, 0.5479], ["O", 0.4382, 0.8539, 0.4285], ["Dy", 0.8686, 0.9236, 0.8863], ["Ta", 0.4467, 0.2512, 0.4135], ["O", 0.9504, 0.4735, 0.3371], ["Dy", 0.2113, 0.4686, 0.7541], ["O", 0.7085, 0.493, 0.369], ["Ta", 0.0159, 0.7744, 0.6904], ["Dy", 0.4442, 0.7012, 0.9256], ["O", 0.6661, 0.0015, 0.3052], ["O", 0.679, 0.931, 0.7853], ["Ta", 0.8393, 0.5838, 0.3952], ["Dy", 0.9572, 0.3182, 0.2046], ["O", 0.4408, 0.0977, 0.8581], ["Dy", 0.2954, 0.0139, 0.3666], ["Ta", 0.9673, 0.9508, 0.1598], ["Ta", 0.5832, 0.9369, 0.4385], ["O", 0.1611, 0.7942, 0.5834], ["O", 0.5254, 0.5363, 0.8768], ["O", 0.658, 0.2478, 0.8493], ["O", 0.8452, 0.8564, 0.0811], ["Ta", 0.5329, 0.3741, 0.8564], ["O", 0.8612, 0.3103, 0.0042], ["O", 0.04, 0.6119, 0.7136], ["Ta", 0.8924, 0.477, 0.9675], ["O", 0.8828, 0.655, 0.9683], ["O", 0.7072, 0.8338, 0.4946], ["O", 0.2625, 0.9572, 0.9972], ["O", 0.1644, 0.3993, 0.2942], ["Dy", 0.6173, 0.4025, 0.2201], ["O", 0.3249, 0.1704, 0.0779], ["O", 0.0138, 0.4806, 0.0887], ["O", 0.4981, 0.9018, 0.9433], ["O", 0.0551, 0.8522, 0.8249], ["O", 0.1735, 0.2001, 0.6372], ["O", 0.3701, 0.3296, 0.8072], ["O", 0.4037, 0.2576, 0.5798], ["O", 0.9174, 0.3144, 0.6472], ["O", 0.4832, 0.425, 0.4273], ["O", 0.5437, 0.6468, 0.5507], ["O", 0.3668, 0.022, 0.6626], ["O", 0.0912, 0.7886, 0.1009], ["O", 0.3217, 0.7156, 0.0887]]}, "structure_after_r2scan": {"lattice_angstrom": [[10.817, 0.093, 0.079], [0.093, 11.551, 0.06], [0.079, 0.06, 11.064]], "sites_fractional": [["O", 0.1141, 0.2377, 0.1244], ["Dy", 0.156, 0.6126, 0.041], ["O", 0.2706, 0.6049, 0.4269], ["O", 0.2792, 0.2101, 0.3509], ["Ta", 0.4995, 0.9577, 0.7702], ["O", 0.1058, 0.9996, 0.4626], ["O", 0.9549, 0.8625, 0.3083], ["Ta", 0.927, 0.4651, 0.6866], ["O", 0.5817, 0.1219, 0.0804], ["O", 0.8724, 0.0666, 0.2118], ["O", 0.2582, 0.6201, 0.8787], ["O", 0.7961, 0.6878, 0.2636], ["O", 0.5956, 0.4128, 0.6849], ["O", 0.1374, 0.0075, 0.1922], ["Dy", 0.3625, 0.729, 0.5606], ["Ta", 0.1587, 0.1061, 0.019], ["O", 0.2809, 0.4415, 0.073], ["O", 0.3637, 0.5419, 0.6391], ["Ta", 0.2502, 0.8558, 0.146], ["O", 0.0336, 0.4271, 0.8382], ["O", 0.7524, 0.2612, 0.1913], ["O", 0.4401, 0.8068, 0.74], ["Ta", 0.7627, 0.1411, 0.3372], ["Ta", 0.3081, 0.1767, 0.7189], ["Ta", 0.1305, 0.5231, 0.4206], ["O", 0.2156, 0.8336, 0.3206], ["O", 0.791, 0.0591, 0.4905], ["O", 0.8908, 0.0293, 0.6984], ["O", 0.7866, 0.0843, 0.9607], ["O", 0.1955, 0.1636, 0.8679], ["O", 0.0114, 0.0219, 0.0001], ["O", 0.8086, 0.4856, 0.8121], ["Ta", 0.512, 0.496, 0.5651], ["Dy", 0.9765, 0.1506, 0.5615], ["O", 0.6286, 0.7052, 0.0341], ["Ta", 0.7156, 0.2191, 0.0013], ["O", 0.4607, 0.084, 0.4285], ["O", 0.5778, 0.3556, 0.0233], ["Ta", 0.0694, 0.8416, 0.435], ["O", 0.4369, 0.3148, 0.2342], ["O", 0.9113, 0.2225, 0.3793], ["O", 0.6212, 0.2403, 0.3799], ["O", 0.3944, 0.9595, 0.1898], ["O", 0.1089, 0.4593, 0.5751], ["Ta", 0.7718, 0.93, 0.6278], ["O", 0.7729, 0.5095, 0.0995], ["O", 0.5899, 0.9965, 0.6081], ["O", 0.0263, 0.6626, 0.4122], ["Ta", 0.7819, 0.6831, 0.0919], ["Ta", 0.2717, 0.3207, 0.177], ["Ta", 0.4462, 0.0413, 0.0391], ["O", 0.8381, 0.7976, 0.7348], ["O", 0.8495, 0.5672, 0.5672], ["O", 0.9351, 0.8513, 0.5507], ["O", 0.4309, 0.8616, 0.4322], ["Dy", 0.8704, 0.9326, 0.8837], ["Ta", 0.4379, 0.2489, 0.4155], ["O", 0.9511, 0.4728, 0.3413], ["Dy", 0.2214, 0.4788, 0.7652], ["O", 0.7022, 0.4921, 0.3744], ["Ta", 0.0132, 0.7667, 0.6977], ["Dy", 0.4485, 0.7042, 0.9221], ["O", 0.6553, 0.0072, 0.3029], ["O", 0.6784, 0.9369, 0.7884], ["Ta", 0.8359, 0.5821, 0.3955], ["Dy", 0.9524, 0.3268, 0.2079], ["O", 0.4436, 0.0979, 0.8626], ["Dy", 0.2832, 0.0202, 0.3635], ["Ta", 0.9649, 0.9409, 0.1603], ["Ta", 0.5758, 0.9442, 0.4397], ["O", 0.1595, 0.7833, 0.5828], ["O", 0.5162, 0.5359, 0.8737], ["O", 0.664, 0.2575, 0.8435], ["O", 0.8467, 0.8487, 0.0732], ["Ta", 0.5343, 0.3801, 0.8521], ["O", 0.8684, 0.3116, 0.0042], ["O", 0.0386, 0.6103, 0.7255], ["Ta", 0.9031, 0.4695, 0.963], ["O", 0.9151, 0.6429, 0.9773], ["O", 0.7009, 0.8392, 0.4946], ["O", 0.2633, 0.9637, 0.0011], ["O", 0.1753, 0.411, 0.2954], ["Dy", 0.6157, 0.3992, 0.2225], ["O", 0.3256, 0.1677, 0.0819], ["O", 0.0288, 0.4688, 0.0832], ["O", 0.4961, 0.9035, 0.9464], ["O", 0.0578, 0.8489, 0.8253], ["O", 0.1649, 0.1918, 0.6371], ["O", 0.3694, 0.3303, 0.8097], ["O", 0.3993, 0.2565, 0.5846], ["O", 0.9103, 0.3186, 0.6337], ["O", 0.4716, 0.4184, 0.4231], ["O", 0.5495, 0.6447, 0.531], ["O", 0.3577, 0.026, 0.6724], ["O", 0.0934, 0.7967, 0.1059], ["O", 0.3286, 0.7204, 0.0923]]}, "run_times": ["r²SCAN and HSE06 on the channel's crystal in our DFT code (8 atoms): 8 s on 16 vCPUs (Intel Xeon).", "melt, quench and vibrations of the glass with PET-MAD, 6 runs (96 atoms): 2,187 to 2,338 s each on 4 vCPUs (AMD EPYC).", "r²SCAN relaxation of the glass in our DFT code, 6 runs (96 atoms): 128 to 1,449 s each on 16 vCPUs (AMD EPYC, Intel Xeon).", "levels of the glass in our DFT code, once with HSE06 and twice with dielectric-dependent PBE0, 6 runs (96 atoms): 197 to 603 s each on 16 vCPUs (AMD EPYC, Intel Xeon).", "melt and quench of the insulator on the channel with PET-MAD, 10 runs (276 atoms): 785 to 4,200 s each on 16 vCPUs (AMD EPYC, Intel Xeon).", "r²SCAN relaxation of the stack in our DFT code, 10 runs (372 atoms): 225 to 740 s each on 16 vCPUs (Intel Xeon)."]}